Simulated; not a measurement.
{"formula": "Cs2TlFeF6", "space_group": "Fm-3m", "property": "refractive index and optical absorption", "method": {"name": "r²SCAN+U by independent particles, moved to HSE06's gap, without excitons, local fields, phonons or spin–orbit coupling", "program": "dft", "known_error": "We have no test on magnets, and in our tests on 54 other crystals with direct gaps over 1.2 eV, it missed the refractive index measured below the gap by 3% on average."}, "notes": ["In a magnet one shift for all transitions is crude, and those within an ion's own shell, which colour many such crystals, are missing. If p, d or f levels of Tl form a band edge, spin–orbit coupling mixes them, which can brighten a weak or forbidden transition, though not one that parity forbids.", "The onsets share the error of HSE06's gap. In our tests on 44 magnetic insulators of 3d metals, HSE06 missed the measured gap, mostly an edge of absorption, by 0.7 eV on average, and was usually too wide.", "The remaining notes are on the crystal's structure and ground state.", "In our tests on five chlorides and bromides, the gap in r²SCAN with a U was up to 1.5 eV too narrow. We have tested no fluoride, whose gap may be several eV too narrow.", "r²SCAN+U can choose the wrong magnetic order, or give one to a crystal that really has none."], "caution": "Some of these results are doubtful; see the notes after them.", "values": {"refractive_index_at_long_wavelengths": 1.65, "electronic_permittivity": 2.71, "refractive_index_at_589_nm": 1.67, "abbe_number": 34, "onset_of_direct_absorption_at_1_per_μm_eV": 4.83, "onset_above_band_gap_eV": 0.89, "onset_of_direct_absorption_at_10_per_μm_eV": 4.94, "direct_absorption_at_589_nm_per_μm": 0, "efficiency_of_an_ideal_solar_cell_0.5_μm_thick_by_direct_absorption_percent": 0.0}, "structure": {"cell": {"a": 9.226}, "sites": [["Cs", "8c", 0.25, 0.25, 0.25], ["Tl", "4a", 0, 0, 0], ["Fe", "4b", 0.5, 0.5, 0.5], ["F", "24e", 0.2889, 0, 0]], "relaxed_in": "r²SCAN+U (U = 2.5 eV on Fe)", "starting_structure": "a calculated one from the Materials Project"}, "ground_state": {"method": "r²SCAN+U", "program": "dft", "energy_above_hull_meV_per_atom": 0, "magnetic_order": "antiferromagnetic"}, "notes_on_the_results": {"notes": ["Every transition is moved up by 0.95 eV, which makes the least direct gap 3.94 eV, as in HSE06. That is also its band gap.", "The transition across r²SCAN+U's least direct gap is forbidden or nearly so: its Kane energy 2|p|²/m is under 0.01 eV. The first transition at that point whose mean Kane energy is 1 eV or more lies 2.80 eV higher.", "Direct absorption that is under 1 per μm, but can still matter in a thick piece, begins at the least direct gap of 3.94 eV.", "The polarisations' onsets lie close together: their spread, from where one reaches 1 per μm to where all do, is 0.08 eV.", "Up to 11 eV, the mean ε₂, smoothed, has 5 peaks, of which the lowest in energy and the most prominent are 1.5 at 5.1 eV, 2.3 at 6.5 eV, 3.5 at 7.3 eV and 2.6 at 8.5 eV.", "The order of its spins splits polarisations that the given structure makes alike, so the spread of the onsets is unsure, and the birefringence may owe something to that order."]}, "run_times": {"this_property": ["HSE06 single point with band energies (20 atoms, 25 k-points, bands at 3 k-points, spin-polarised): 47 s on 16 vCPUs (AMD EPYC).", "r²SCAN+U single point with independent-particle optics, 2 runs (20 atoms, 108 k-points, spin-polarised): 29 s (1 k-point for the optics, 46 empty bands) and 5.6 min (86 empty bands) on 16 vCPUs (AMD EPYC).", "Together these used 1.8 vCPU-hours."]}}